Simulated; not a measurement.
{"formula": "RaNi2S4", "space_group": "P2_1/m", "property": "electric field gradients and quadrupole couplings", "method": {"name": "r²SCAN", "program": "our DFT code", "known_error": "In our tests on 74 crystals, 83 quadrupole couplings of various elements lay typically 10% from the measured ones, and within 25% four times in five, though small ones can be far off."}, "notes": ["The gradients are for atoms at rest. Vzz is the tensor's principal value of largest size. A coupling is the size of eQVzz/h, for the isotope's tabulated quadrupole moment Q (Stone, IAEA, INDC(NDS)-0833, 2021). A site's number counts its element's sites in the structure's order.", "We haven't compared a gradient at Ra with measurement, so the known error doesn't cover it.", "The values leave out spin–orbit coupling.", "The remaining notes are on the crystal's structure and ground state.", "Nearly all the compounds of Ra from which the hull is built are copies of like elements' compounds, so a missing competing phase is likelier than usual."], "caution": "Some of these results are doubtful; see the notes after them.", "values": {"sites": {"Ra": {"Vzz_1e21_V_per_m2": 9.37, "asymmetry": 0.48}, "Ni1": {"Vzz_1e21_V_per_m2": -9.61, "asymmetry": 0.25, "isotope": "61Ni", "quadrupole_coupling_size_MHz": 37.6, "highest_NQR_line_MHz": 19.0}, "Ni2": {"Vzz_1e21_V_per_m2": -9.91, "asymmetry": 0.1, "isotope": "61Ni", "quadrupole_coupling_size_MHz": 38.8, "highest_NQR_line_MHz": 19.4}, "S1": {"Vzz_1e21_V_per_m2": 18.8, "asymmetry": 0.55, "Vzz_axis": "towards a neighbouring S", "isotope": "33S", "quadrupole_coupling_size_MHz": 31.6, "highest_NQR_line_MHz": 16.6}, "S2": {"Vzz_1e21_V_per_m2": 25.0, "asymmetry": 0.07, "Vzz_axis": "towards a neighbouring S", "isotope": "33S", "quadrupole_coupling_size_MHz": 41.9, "highest_NQR_line_MHz": 21.0}, "S3": {"Vzz_1e21_V_per_m2": 5.6, "asymmetry": 0.86, "Vzz_axis": "along a", "isotope": "33S", "quadrupole_coupling_size_MHz": 9.4, "highest_NQR_line_MHz": 5.24}}}, "structure": {"cell": {"a": 6.602, "b": 6.58, "c": 7.232, "beta": 109.94}, "sites": [["Ra", "2e", 0.2759, 0.25, 0.4893], ["Ni", "2a", 0, 0, 0], ["Ni", "2e", 0.5108, 0.25, 0.008], ["S", "2e", 0.0192, 0.25, 0.8028], ["S", "2e", 0.7861, 0.25, 0.518], ["S", "4f", 0.3568, 0.0024, 0.1152]], "relaxed_in": "r²SCAN", "starting_structure": "a guess, made by putting other elements into another crystal's structure, with its cell estimated from like compounds, by learned potentials and a fit to DFT's volumes"}, "ground_state": {"method": "r²SCAN", "program": "our DFT code", "energy_above_hull_meV_per_atom": 24, "magnetic_order": "none"}, "notes_on_the_results": {"notes": ["By Löwdin's projections, S1's p orbital along the axis of Vzz holds 1.12 electrons, and the two across it 1.61 each on average; S2's p orbital along the axis of Vzz holds 1.07 electrons, and the two across it 1.71 each on average; S3's p orbital along the axis of Vzz holds 1.47 electrons, and the two across it 1.59 each on average. These counts move charge from anions to cations, so they compare only between sites with like neighbours, and to about 0.03 electron. In our tests such counts followed large changes of a gradient, but not always those of about 10%.", "The gradient at Ni1 and Ni2 is less sure than the known error says. In our repeats of gradients over 0.3 × 10²¹ V/m² that passed our other checks, our DFT code's and VASP's sizes differed by over a quarter at 17 of 48 sites of Ni and 12 of 44 of Ir, against 4% of all others.", "Where the asymmetry is near 1, Vzz's sign and axis say little.", "The remaining notes are on the crystal's structure and ground state.", "At its size, the gap in r²SCAN is typically 20 to 40% too narrow, by our tests, and can be under half the real one."]}, "run_times": {"this_property": ["Our DFT code, r²SCAN single point with electric field gradients (14 atoms, 150 k-points): 19 s on 16 vCPUs (Intel Xeon).", "Our DFT code, r²SCAN single point (14 atoms, 150 k-points): 28 s on 16 vCPUs (Intel Xeon).", "Together these used 13 vCPU-minutes."]}}